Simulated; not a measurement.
{"formula": "MgGeP", "space_group": "R-3m", "property": "band gap", "method": {"name": "HSE06, without phonons or spin–orbit coupling", "program": "dft", "known_error": "In our tests HSE06 closed several narrow gaps, of up to 0.3 eV, and an optical one of 0.75 eV. A zero can also be false where the real crystal has a lower symmetry."}, "structure": {"cell": {"a": 4.255, "c": 25.859}, "sites": [["Mg", "6c", 0, 0, 0.1237], ["Ge", "6c", 0, 0, 0.3184], ["P", "6c", 0, 0, 0.2284]], "relaxed_in": "r²SCAN", "starting_structure": "a calculated one from the Alexandria database"}, "values": {"band_gap_eV": 0.0}, "ground_state": {"method": "r²SCAN", "program": "dft", "energy_above_hull_meV_per_atom": 96, "band_gap_eV": 0.0, "magnetic_order": "none"}, "notes_on_the_results": {"notes": ["The valence and conduction bands overlap, by at least 0.36 eV."]}, "run_times": {"this_property": ["HSE06 single point with band energies (6 atoms, 128 k-points, bands at 2 k-points): 29 s on 16 vCPUs (AMD EPYC)."]}}